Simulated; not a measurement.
{"property": "hyperfine couplings of a paramagnetic defect, as ESR and ENDOR would see them", "host": "silicon", "formula": "Si", "defect": "an interstitial Mg", "symbol": "Mg_i", "charge": 1, "spin_S": "1/2", "method": "Every coupling is calculated by DFT, and not measured, in the plane-wave PAW program VASP 6.6.1 (a patched build), with the tensors as in Szász, Hornos, Marsman and Gali (Phys. Rev. B 88, 075202). Each is under its method's name: the screened hybrid HSE06; DD-PBE0, an unscreened hybrid with a share of 1/ε∞ = 0.089 of exact exchange (with ε∞ from HSE06 in our DFT code); the meta-GGA r²SCAN; or the GGA PBEsol. With less exact exchange a trapped carrier tends to spread further. The cell has 216 sites, on r²SCAN's lattice from our DFT code, with the Γ point alone, a cutoff of 405 eV and the PAW files Mg_pv and Si_GW. The starting structure and the spin came from an earlier search over sites, shapes and spins, in r²SCAN and HSE06 in our DFT code. HSE06 relaxed it at that spin, aiming at forces under 0.05 eV/Å. Each method was then made self-consistent at that one structure and spin, from HSE06's orbitals. To show the one k-point's error, which is probably smaller in the hybrids, PBEsol was also run on a 2×2×2 Monkhorst–Pack mesh. It leaves out the frozen core's polarisation at Mg and Si. The calculation is scalar-relativistic, with no spin–orbit coupling, and so has no g shift and no orbital term. It has no vibrations either. Nuclear spins, moments and abundances are from EasySpin's table, after Stone (IAEA INDC(NDS)-0658 and 0650).", "lab_check": "For nuclei other than transition-metal guests' own, the method passed its check against 73 measured couplings of 45 centres: HSE06's median error in a coupling's size was 7%, with 65 within 30%. DD-PBE0's was 7%, r²SCAN's 10% and PBEsol's 19%. HSE06's median error in 16 measured quadrupole couplings' sizes was 8%, and 58 of 71 centres had the point group of their source's model. Signs weren't checked, and many of the measured values were read from abstracts or from others' tables. Another 8 measured centres have no finished calculation.", "known_error": "In tests in HSE06 on a few centres, the largest coupling of the atom with the most spin changed by up to 7% in a cell twice as large (5 centres, in SiC, AlN, Si₃N₄ and HfO₂), by up to 3% with a higher cutoff and finer grids (9 centres), and by under 1% when relaxed further (10). In the first two of those tests, weaker couplings changed by up to 11% and 6%. All of those were at the Γ point. For five more centres in smaller cells of InGaZnO₄, In₂O₃ and ZnO, three of them at a mean-value point, the higher cutoff and finer grids changed none by over 4%. In narrower gaps the spin reaches further, and the errors are larger: for Se⁺ in Si, in PBEsol, 512 sites on a mesh changed the nearest Si's coupling by about 20%, and a weaker one by over a factor of two. Each PAW file was tested on a few small radicals or free ions, against all-electron X2C in PySCF in the same functional, with the coupling's operator by our own code. Each isotope below has VASP's error in a for the worst test with s-like spin, and for the worst with pure p or d spin, whose a comes from polarisation alone, where there was such a test. Those errors are percentages of the all-electron HSE06 value, and a positive one lies on the side away from zero. With p or d spin, much of r²SCAN's and PBEsol's difference from HSE06 in a is this error in the core's treatment, so b and the atoms' spins compare the functionals more fairly. The field gradients weren't tested in that way. Quadrupole couplings of B, Zn, Ga, Ge and In may be somewhat off. Searching 47 defects again, with three times the random moves, found a state that was over 0.1 eV lower at 5 of their 154 stable charges (3%), all in oxides.", "definitions": "Couplings are for H = S·A·I, with the state's whole spin S, and include the sign of the isotope's magnetic moment. The isotropic part a is the contact term. The axial part b is half of the dipolar principal value of largest size, so an axial tensor has a + 2b along its axis and a − b across it. At g = 2, 28.0 MHz splits a line by 1 mT. Vzz is the electric field gradient's principal value of largest size, and η is |Vxx − Vyy|/|Vzz|. In the methods other than HSE06, b and Vzz are from the principal values whose axes lie nearest to HSE06's. An atom's spin is the net spin, in electrons, of all the space that is nearer to it than to any other atom, so a vacancy's is shared among its neighbours. The parts by angular momentum are those within its PAW sphere, which misses much of a diffuse orbital and can take in some of a neighbour's. Places are in Å from the defect's middle. They and the axes are in the Cartesian frame of the primitive cell below. A small v is a vacancy.", "notes": ["In HSE06 23% of the net spin lies on the half of the cell's atoms that are furthest from the defect and from its main spins, so its couplings probably depend on the cell's size.", "In PBEsol the largest coupling of the atom with the most spin differs between the one k-point and the mesh by 28% of the larger, so the other methods' values may be rough too."], "structure_in_HSE06": {"in_words": "One Mg lies between the sites, with 10 Si at 2.50 to 2.78 Å.", "atoms_as_element_x_y_z_spin": ["Mg 0.00 0.00 0.00 0.10", "Si -1.43 -1.43 1.45 0.02", "Si -1.44 1.45 -1.43 0.02", "Si 1.45 -1.44 -1.43 0.02", "Si 1.45 1.45 1.45 0.02", "Si 0.01 0.01 -2.76 0.01", "Si -2.76 0.01 0.01 0.01", "Si 0.01 -2.76 0.01 0.01", "Si 0.01 2.78 0.01 0.01", "Si 2.78 0.01 0.01 0.01", "Si 0.01 0.01 2.78 0.01"]}, "spin_on_all_atoms_by_element": {"HSE06": {"Mg": 0.1, "Si": 0.9}, "DD-PBE0": {"Mg": 0.09, "Si": 0.91}, "r²SCAN": {"Mg": 0.1, "Si": 0.9}, "PBEsol": {"Mg": 0.08, "Si": 0.92}, "PBEsol on the mesh": {"Mg": 0.06, "Si": 0.94}}, "isotopes": {"²⁵Mg": {"I": "5/2", "γ/2π_MHz/T": -2.608, "Q_barn": 0.199, "natural_abundance_percent": 10.0, "tests_on_radicals": {"with s-like spin": {"all_electron_a_in_HSE06_MHz": -177, "VASP's_error_percent": {"HSE06": 0, "r²SCAN": -6, "PBEsol": 0}}, "VASP's_error_in_b_in_HSE06_percent": 1}}, "²⁹Si": {"I": "1/2", "γ/2π_MHz/T": -8.465, "natural_abundance_percent": 4.6832, "tests_on_radicals": {"with s-like spin": {"all_electron_a_in_HSE06_MHz": -416, "VASP's_error_percent": {"HSE06": 1, "r²SCAN": -5, "PBEsol": 2}}, "with pure p spin": {"all_electron_a_in_HSE06_MHz": -145, "VASP's_error_percent": {"HSE06": 3, "r²SCAN": -15, "PBEsol": 8}}, "VASP's_error_in_b_in_HSE06_percent": -1}}}, "about_the_shells": "No symmetry was imposed on the runs. The approximate point group has those of the crystal's operations that keep the nearby atoms within 0.07 Å (0.2 Å in a flexible network, if its bonds match), and the main spins and their couplings within 15%, in HSE06 or on a mesh if one was run. Spins and tensors are averaged over it, since the supercell and its k-point often have less symmetry than the defect. Where they split like nuclei by more than that, the group found is too low. A shell is the nuclei of one element that lie about as far from the defect's middle and whose principal values match within about 5% of the largest, by symmetry or by chance. Its values are their mean, and its place, neighbours and axis are those of one of them. Only the defect's own atoms, those with the most spin and the most strongly coupled are given, and none that lies nearly as close to the defect's image in the next cell. The values are for one frozen structure, whose spin can be gathered on fewer atoms than ESR finds. A real centre that hops or tunnels between like distortions shows their average, and one on another of the host's sites may differ.", "approximate_point_group": "Td", "shells": [{"nucleus": "²⁵Mg", "count": 1, "role": "the defect's own and the one with the most spin in HSE06", "place_Å": "0.00 0.00 0.00", "neighbours": "10 Si at 2.50 to 2.78 Å", "spin_on_each_atom": {"HSE06": 0.1, "DD-PBE0": 0.094, "r²SCAN": 0.097, "PBEsol": 0.081, "PBEsol on the mesh": 0.061}, "spin_in_its_sphere_in_HSE06": {"s": 0.04, "p": 0.002}, "isotropic_a_MHz": {"HSE06": -97.5, "DD-PBE0": -91.7, "r²SCAN": -84.5, "PBEsol": -79.3, "PBEsol on the mesh": -56.7}, "axial_b_MHz": {"HSE06": 0.0, "DD-PBE0": 0.0, "r²SCAN": 0.0, "PBEsol": 0.0, "PBEsol on the mesh": 0.0}, "principal_values_in_HSE06_MHz": [-97.5, -97.5, -97.5], "quadrupole_coupling_eQVzz/h_MHz": {"HSE06": 0.0, "DD-PBE0": 0.0, "r²SCAN": 0.0, "PBEsol": 0.0, "PBEsol on the mesh": 0.0}}, {"nucleus": "²⁹Si", "count": 4, "place_Å": "-2.79 2.80 -2.79", "from_the_nearest_atom_with_the_most_spin_Å": 4.84, "neighbours": "4 Si at 2.34 to 2.35 Å", "spin_on_each_atom": {"HSE06": 0.027, "DD-PBE0": 0.026, "r²SCAN": 0.025, "PBEsol": 0.023, "PBEsol on the mesh": 0.018}, "spin_in_its_sphere_in_HSE06": {"s": 0.007, "p": 0.007}, "isotropic_a_MHz": {"HSE06": -62.5, "DD-PBE0": -59.1, "r²SCAN": -59.3, "PBEsol": -55.7, "PBEsol on the mesh": -41.9}, "axial_b_MHz": {"HSE06": -2.16, "DD-PBE0": -2.12, "r²SCAN": -1.96, "PBEsol": -1.76, "PBEsol on the mesh": -1.23}, "principal_values_in_HSE06_MHz": [-66.8, -60.3, -60.3], "axis_of_b_in_HSE06": "0.58 -0.58 0.58"}, {"nucleus": "²⁹Si", "count": 4, "place_Å": "-1.44 1.45 -1.43", "from_the_nearest_atom_with_the_most_spin_Å": 2.5, "neighbours": "4 Si at 2.34 to 2.44 Å and 1 Mg at 2.50 Å", "spin_on_each_atom": {"HSE06": 0.016, "DD-PBE0": 0.016, "r²SCAN": 0.015, "PBEsol": 0.015, "PBEsol on the mesh": 0.013}, "spin_in_its_sphere_in_HSE06": {"s": 0.004, "p": -0.001, "d": 0.004}, "isotropic_a_MHz": {"HSE06": -33.5, "DD-PBE0": -32.5, "r²SCAN": -27.6, "PBEsol": -28.1, "PBEsol on the mesh": -22.3}, "axial_b_MHz": {"HSE06": 0.47, "DD-PBE0": 0.3, "r²SCAN": 0.44, "PBEsol": 0.08, "PBEsol on the mesh": 0.04}, "principal_values_in_HSE06_MHz": [-33.9, -33.9, -32.5], "axis_of_b_in_HSE06": "0.58 -0.58 0.58"}, {"nucleus": "²⁹Si", "count": 4, "place_Å": "-2.72 2.74 2.74", "from_the_nearest_atom_with_the_most_spin_Å": 4.73, "neighbours": "4 Si at 2.36 Å", "spin_on_each_atom": {"HSE06": 0.004, "DD-PBE0": 0.005, "r²SCAN": 0.005, "PBEsol": 0.005, "PBEsol on the mesh": 0.006}, "spin_in_its_sphere_in_HSE06": {"s": 0.003}, "isotropic_a_MHz": {"HSE06": -25.1, "DD-PBE0": -24.9, "r²SCAN": -25.4, "PBEsol": -27.1, "PBEsol on the mesh": -21.6}, "axial_b_MHz": {"HSE06": -0.36, "DD-PBE0": -0.33, "r²SCAN": -0.47, "PBEsol": -0.26, "PBEsol on the mesh": -0.08}, "principal_values_in_HSE06_MHz": [-25.8, -24.7, -24.7], "axis_of_b_in_HSE06": "0.58 -0.58 -0.58"}, {"nucleus": "²⁹Si", "count": 6, "caution": "Some of these results are doubtful; see the notes after them.", "place_Å": "0.01 0.01 2.78", "from_the_nearest_atom_with_the_most_spin_Å": 2.78, "neighbours": "4 Si at 2.36 to 2.43 Å and 1 Mg at 2.78 Å", "spin_on_each_atom": {"HSE06": 0.009, "DD-PBE0": 0.009, "r²SCAN": 0.008, "PBEsol": 0.009, "PBEsol on the mesh": 0.011}, "spin_in_its_sphere_in_HSE06": {"s": 0.002, "p": -0.001, "d": 0.002}, "isotropic_a_MHz": {"HSE06": -14.8, "DD-PBE0": -14.4, "r²SCAN": -12.2, "PBEsol": -14.0, "PBEsol on the mesh": -8.02}, "axial_b_MHz": {"HSE06": 0.26, "DD-PBE0": 0.2, "r²SCAN": 0.4, "PBEsol": 0.1, "PBEsol on the mesh": 0.06}, "principal_values_in_HSE06_MHz": [-15.2, -14.8, -14.2], "notes_on_the_results": {"caution": ["Between the one k-point and the mesh, PBEsol differs by over a third in this shell's largest hyperfine coupling, so every method is rough there."]}}, {"nucleus": "²⁹Si", "count": 4, "caution": "Some of these results are doubtful; see the notes after them.", "place_Å": "-4.08 4.10 4.10", "from_the_nearest_atom_with_the_most_spin_Å": 7.09, "neighbours": "4 Si at 2.36 Å", "spin_on_each_atom": {"HSE06": 0.002, "DD-PBE0": 0.002, "r²SCAN": 0.002, "PBEsol": 0.003, "PBEsol on the mesh": 0.003}, "spin_in_its_sphere_in_HSE06": {"s": 0.001}, "isotropic_a_MHz": {"HSE06": -8.34, "DD-PBE0": -8.54, "r²SCAN": -9.0, "PBEsol": -8.26, "PBEsol on the mesh": -3.18}, "axial_b_MHz": {"HSE06": -0.07, "DD-PBE0": -0.06, "r²SCAN": -0.1, "PBEsol": -0.07, "PBEsol on the mesh": -0.07}, "principal_values_in_HSE06_MHz": [-8.47, -8.27, -8.27], "axis_of_b_in_HSE06": "0.58 -0.58 -0.58", "notes_on_the_results": {"caution": ["Between the one k-point and the mesh, PBEsol differs by over a third in this shell's largest hyperfine coupling, so every method is rough there."]}}, {"nucleus": "²⁹Si", "count": 12, "place_Å": "1.37 6.82 6.82", "from_the_nearest_atom_with_the_most_spin_Å": 9.74, "neighbours": "4 Si at 2.35 to 2.36 Å", "spin_on_each_atom": {"HSE06": 0.005, "DD-PBE0": 0.005, "r²SCAN": 0.005, "PBEsol": 0.005, "PBEsol on the mesh": 0.004}, "spin_in_its_sphere_in_HSE06": {"p": 0.001}, "isotropic_a_MHz": {"HSE06": -3.93, "DD-PBE0": -3.91, "r²SCAN": -4.04, "PBEsol": -3.62, "PBEsol on the mesh": -4.62}, "axial_b_MHz": {"HSE06": -0.26, "DD-PBE0": -0.26, "r²SCAN": -0.28, "PBEsol": -0.23, "PBEsol on the mesh": -0.11}, "principal_values_in_HSE06_MHz": [-4.44, -3.78, -3.57], "axis_of_b_in_HSE06": "0.98 -0.14 -0.14"}, {"nucleus": "²⁹Si", "count": 12, "place_Å": "1.37 1.37 6.82", "from_the_nearest_atom_with_the_most_spin_Å": 7.09, "neighbours": "4 Si at 2.35 to 2.36 Å", "spin_on_each_atom": {"HSE06": 0.005, "DD-PBE0": 0.005, "r²SCAN": 0.005, "PBEsol": 0.005, "PBEsol on the mesh": 0.004}, "isotropic_a_MHz": {"HSE06": -2.22, "DD-PBE0": -2.21, "r²SCAN": -2.61, "PBEsol": -2.15, "PBEsol on the mesh": -3.28}, "axial_b_MHz": {"HSE06": -0.25, "DD-PBE0": -0.25, "r²SCAN": -0.32, "PBEsol": -0.24, "PBEsol on the mesh": -0.13}, "principal_values_in_HSE06_MHz": [-2.71, -2.04, -1.91], "axis_of_b_in_HSE06": "0.69 0.69 -0.19"}], "agreement_between_methods": {"about": "Each is against HSE06. The overlap is 1 − Σ|s − s′|/Σ(|s| + |s′|) over all atoms, and is 1 where their spins are the same. The counts and the mean are over the shells above that have a principal value of 5 MHz or more in HSE06, and the mean is of the changes' sizes, in the principal value whose axis lies nearest to that of HSE06's largest.", "DD-PBE0": {"overlap_of_the_atoms'_spins": 0.99, "shells_with_the_same_sign_of_a": "6 of 6", "same_strongest_shell": true, "mean_change_in_the_largest_principal_value_percent": 4}, "r²SCAN": {"overlap_of_the_atoms'_spins": 0.98, "shells_with_the_same_sign_of_a": "6 of 6", "same_strongest_shell": true, "mean_change_in_the_largest_principal_value_percent": 10}, "PBEsol": {"overlap_of_the_atoms'_spins": 0.96, "shells_with_the_same_sign_of_a": "6 of 6", "same_strongest_shell": true, "mean_change_in_the_largest_principal_value_percent": 10}}, "host_crystal": {"space_group": "Fd-3m", "primitive_cell_Å": ["0.0000 2.7221 -2.7221", "-2.7221 -2.7221 0.0000", "0.0000 2.7221 2.7221"], "supercell_matrix": [[-3, -6, -3], [-3, 0, 3], [-3, 0, -3]], "nearest_image_Å": 16.3}, "run_times": ["a rough start in PBEsol or PBEsol+U, an HSE06 relaxation, and the couplings in HSE06 and then in the three other methods, and in PBEsol on a mesh, in VASP (217 atoms): 6,473 s on 32 vCPUs (AMD EPYC)."]}